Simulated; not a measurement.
{"formula": "NiPtF6", "space_group": "R-3", "property": "surface energy and band edges", "of": {"face": "(0 0 0 1)", "termination": "half a plane of Ni, with 3 F at 1.15 Å beneath it as cut"}, "method": {"name": "r²SCAN+U (U = 2.4 eV on Ni) on a slab, with HSE06 for the band edges that are marked so", "program": "dft", "known_error": "Magnets with a gap are untested, and on ten faces of other crystals ionisation energies were on average 0.8 eV too low in r²SCAN and 0.4 eV off in HSE06, and up to 1.7 and 1.1 too low. No slab in those tests had a U."}, "notes": ["The slab was started in the crystal's magnetic order, and no other was tried at the face.", "The band edges are the crystal's own, and leave out the face's states in the gap.", "The moments are sizes, for each element's outermost atoms, however deep those lie. Each is within a sphere whose radius is about 0.4 of its atom's shortest bond, so a change in that bond at the face changes the value by that alone.", "The cut leaves half of one plane on each side, and a face that ends in a whole plane can have very different values.", "The cut breaks 14.3 Ni–F (2.00 Å) bonds per nm², for the two new faces together.", "With a U, the d or f electrons at a face may have several states, and no other was sought.", "The slab is bare and stoichiometric. A learned potential (PET-OMat) chose its cut and starting positions, from which r²SCAN+U relaxed it, with its middle held. A reconstruction may have been missed.", "The remaining notes are on the crystal's structure and ground state.", "In our tests on five chlorides and bromides, the gap in r²SCAN with a U was up to 1.5 eV too narrow. We have tested no fluoride, whose gap may be several eV too narrow.", "With spin–orbit coupling a gap in r²SCAN+U is usually too narrow, so it needn't be nearer the real one than the gap without.", "r²SCAN+U can choose the wrong magnetic order, or give one to a crystal that really has none."], "caution": "Some of these results are doubtful; see the notes after them.", "values": {"surface_energy_J_per_m2": 0.82, "ionisation_energy_eV": 10.02, "electron_affinity_eV": 7.23, "ionisation_energy_hse06_eV": 11.23, "electron_affinity_hse06_eV": 6.85, "gap_at_face_eV": 1.46, "filled_surface_states_above_valence_top_eV": 1.32, "tensile_surface_stress_averaged_over_directions_N_per_m": -1.5, "outer_atoms_move_out_from_slab_middle_A": {"Ni": -2.1}, "moment_within_spheres_of_topmost_atoms_μB": {"Ni": 1.73}, "their_moment_within_spheres_in_the_crystal_μB": {"Ni": 1.74}}, "structure": {"cell": {"a": 4.925, "c": 13.67}, "sites": [["Ni", "3a", 0, 0, 0], ["Pt", "3b", 0, 0, 0.5], ["F", "18f", 0.0061, 0.35, 0.2492]], "relaxed_in": "r²SCAN+U (U = 2.4 eV on Ni)", "starting_structure": "a measured one from the Crystallography Open Database", "slab": {"atoms": 80, "thickness_A": 22.8, "surface_cell": {"a": 4.92, "b": 8.53, "gamma": 90.0}}}, "ground_state": {"method": "r²SCAN+U", "program": "dft", "energy_above_hull_meV_per_atom": 0, "magnetic_order": "ferromagnetic"}, "notes_on_the_results": {"notes": ["Relaxing forms new Ni–F bonds of 2.03 Å in place of severed ones.", "It moves Ni atoms by up to 2.1 Å, so the values are of a face that has rearranged, and may no longer end as it was cut.", "The values leave out spin–orbit coupling, which takes the crystal's gap from 2.78 to 2.59 eV, and can move both band edges."]}, "run_times": {"this_property": ["The learned potential PET-OMat, first guess at the structure, which DFT may not use (8 atoms): 8 s on 4 vCPUs (Intel Xeon).", "The learned potential PET-OMat, screening and relaxations of candidate slabs, 3 runs (at most 96 atoms): from 67 s (1 face) to 6.4 min (14 faces) on 16 vCPUs (Intel Xeon), summing to 8.7 min.", "r²SCAN+U relaxation in a fixed cell, 6 runs (spin-polarised, cell with vacuum): from 24 s (24 atoms, 12 k-points, 6 steps) to 88 s (80 atoms, 8 k-points, 5 steps) on 16 vCPUs (AMD EPYC), summing to 5.3 min.", "r²SCAN+U single point, 10 runs (spin-polarised): from 11 s (24 atoms, 9 k-points, cell with vacuum) to 80 s (80 atoms, 15 k-points, cell with vacuum) on 16 vCPUs (AMD EPYC), summing to 5.3 min.", "r²SCAN+U single point, 2 runs (8 atoms, spin-polarised): 17 s (140 k-points) and 18 s (135 k-points) on 4 vCPUs (AMD EPYC).", "r²SCAN+U single point with band energies, 3 runs (spin-polarised, cell with vacuum): from 76 s (40 atoms, 20 k-points, bands at 38 k-points) to 3.2 min (80 atoms, 15 k-points, bands at 29 k-points) on 16 vCPUs (AMD EPYC), summing to 5.8 min.", "r²SCAN+U single point with band energies (8 atoms, 81 k-points, bands at 1 k-point, spin-polarised): 10 s on 4 vCPUs (AMD EPYC).", "HSE06 single point with band energies (8 atoms, 81 k-points, bands at 1 k-point, spin-polarised): 19 s on 16 vCPUs (AMD EPYC).", "HSE06 single point, 3 runs (spin-polarised, cell with vacuum): from 9.3 min (24 atoms, 9 k-points) to 35 min (48 atoms, 6 k-points) on 16 vCPUs (AMD EPYC), summing to 59 min.", "Together these used 23 vCPU-hours.", "These runs were for 3 cuts of its faces together."]}}